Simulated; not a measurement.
{"formula": "Rb3ZnO3", "space_group": "C2/m", "property": "relaxed structure and formation energy", "method": {"name": "r²SCAN", "program": "dft", "known_error": "On oxides and halides in our tests, it missed measured formation enthalpies by 0.07 eV per atom and volumes by 1% on average. Its competing phases and elements may have used any of our builds. Put on one zero, their energies agreed within 0.13 meV per atom in nine of ten, but about one magnetic run in fifty ended in another state."}, "notes": ["A learned potential took the relaxation's first steps, and DFT finished it. No distortion of lower symmetry was looked for, except any that an order of spins or orbitals brings, so the crystal may be unstable against one.", "The hull is built from a list of measured and predicted phases of these elements, in the same method. Most of those were relaxed by a learned potential and then loosely by DFT, which in a few left the potential's cell as it was.", "A label such as Rb1 counts that element's sites, in the structure's order.", "The formation energy is relative to bcc Rb, hcp Zn and O₂ molecules.", "Our list of phases has no other structure of this formula, so none was compared.", "r²SCAN can give a metal moments that are too large, or that the real one lacks, and can choose the wrong order."], "caution": "Some of these results are doubtful; see the notes after them.", "values": {"formation_energy_eV_per_atom": -1.278, "energy_above_hull_meV_per_atom": 64, "cohesive_energy_eV_per_atom": 3.03, "band_gap_eV": 0.0, "states_at_fermi_level_per_eV_per_atom": 0.29, "unenhanced_sommerfeld_coefficient_mJ_per_K2_per_mol_of_atoms": 0.69, "density_g_per_cm3": 4.37, "volume_Å3_per_atom": 20.06, "magnetic_order": "ferromagnetic", "kind_of_order_is_decided_in_this_method": false, "net_moment_μB_per_formula_unit": 1.0, "dimensions_of_bonding": 3, "is_polar": false, "nearest_neighbours_Å": {"Zn–O": 1.91, "Rb–O": 2.7}, "neighbours": {"Rb1": "6 O (2 at 2.86, 2 at 3.00 and 2 at 3.04 Å)", "Rb2": "6 O (2 at 2.92, 2 at 2.97 and 2 at 3.15 Å) and 2 Zn at 3.16 Å", "Rb3": "5 O (1 at 2.70, 2 at 2.87 and 2 at 2.93 Å)", "Zn": "4 O (2 at 1.91, 1 at 1.97 and 1 at 2.01 Å) [ZnO₄, with angles of 90, 99, 113 and 121°]", "O1": "2 Zn at 1.97 and 2.01 Å (90° apart) and 5 Rb (1 at 2.70, 2 at 3.00 and 2 at 3.15 Å)", "O2": "1 Zn at 1.91 Å and 6 Rb at 2.86 to 3.04 Å"}, "shortest_distances_of_other_pairs_Å": {"Zn–Zn": 2.82, "Rb–Rb": 3.15}, "lowest_mixture_of_other_formulas": [{"formula": "Rb2ZnO2", "space_group": "P2_1/c", "share_of_atoms": 0.714, "formation_energy_eV_per_atom": -1.429, "structure_is_from": "the Materials Project"}, {"formula": "Rb2O2", "space_group": "Immm", "share_of_atoms": 0.286, "formation_energy_eV_per_atom": -1.125, "structure_is_from": "the Materials Project"}], "energy_above_that_mixture_meV_per_atom": 64}, "structure": {"cell": {"a": 7.677, "b": 11.036, "c": 6.766, "beta": 101.53}, "sites": [["Rb", "4g", 0, 0.1783, 0], ["Rb", "4h", 0, 0.2558, 0.5], ["Rb", "4i", 0.3738, 0, 0.1575], ["Zn", "4i", 0.1654, 0, 0.636], ["O", "4i", 0.0913, 0, 0.3399], ["O", "8j", 0.2024, 0.3682, 0.2264]], "relaxed_in": "r²SCAN", "before_relaxation": {"source": "a calculated one from the Alexandria database", "space_group": "C2/m", "cell": {"a": 7.65, "b": 11.472, "c": 6.891, "beta": 100.7}, "sites": [["Rb", "4g", 0, 0.1858, 0], ["Rb", "4h", 0, 0.25, 0.5], ["Rb", "4i", 0.3757, 0, 0.1627], ["Zn", "4i", 0.1714, 0, 0.645], ["O", "4i", 0.0925, 0, 0.3483], ["O", "8j", 0.2011, 0.3661, 0.2275]]}}, "notes_on_the_results": {"notes": ["The states at the Fermi level are averaged over about 0.1 eV. Its bands overlap so little that this average may be what gives it most of them, so they and the Sommerfeld coefficient are only rough.", "Through its 4 O, Zn shares an edge with 1 Zn. That count leaves out Rb.", "The magnetic order is undecided, since the lowest states are too close to rank with confidence.", "Any gap is under 0.05 eV, as the valence and conduction bands touch or nearly do. The crystal's carriers and moments are those of holes in its anions' p bands. A functional without exact exchange spreads such holes too far, and so can a hybrid on the same symmetric structure. A real crystal would probably trap them, on single anions or in bonds between two, and not be a magnetic metal."]}, "run_times": {"relaxation_and_ground_state": ["The learned potential PET-MAD, first guess at the structure, which DFT may not use (14 atoms): 18 s on 4 vCPUs (AMD EPYC).", "r²SCAN single point, 2 runs (14 atoms): 15 s (128 k-points, light settings) and 17 s (36 k-points, spin-polarised) on 4 vCPUs (Intel Xeon).", "r²SCAN single point, 18 runs (spin-polarised): from 8 s (28 atoms, 75 k-points, light settings) to 77 s (28 atoms, 64 k-points, light settings) on 16 vCPUs, summing to 8.5 min.", "r²SCAN relaxation (14 atoms, 150 k-points, spin-polarised, 8 steps): 19 s on 16 vCPUs (AMD EPYC).", "r²SCAN single point, 3 runs (14 atoms, 128 k-points, spin-polarised, light settings): 52 s to 2.2 min each on 16 vCPUs (Intel Xeon), summing to 4.0 min.", "r²SCAN single point with band energies, 3 runs (14 atoms, 360 k-points, spin-polarised): from 31 s (bands at 26 k-points) to 52 s (bands at 234 k-points) on 16 vCPUs (Intel Xeon), summing to 2.0 min.", "Together these used 4.0 vCPU-hours."]}}